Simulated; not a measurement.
{"material": "amorphous Al₆₀Si₄₀ oxynitride with 8% N", "nominal_atomic_percent": {"Al": 22.77, "N": 4.96, "O": 57.08, "Si": 15.18}, "how_its_cells_were_made": "The learned potential PET-MAD-S 1.6 cooled 6 melts of about 101 atoms (starting temperature 3700 to 4300 K) at 82 to 95 K/ps, with its pressure corrected to DFT's, to 45% of their starting temperature, and then to 300 K in a few ps. VASP, in r²SCAN+rVV10 without spin, then relaxed each glass's atoms and volume at 0 K. Springs kept the hot anions from pairing. So fast a quench leaves more disorder than a real glass has, and the composition may really crystallise or unmix.", "cell": "Number 5 of 6. One cell's values scatter about the glass's.", "atoms_in_the_cell": {"Al": 23, "N": 5, "O": 57, "Si": 15}, "structure": {"method": "A learned potential's quench, last relaxed in r²SCAN+rVV10 by our DFT code.", "cubic_cell_side_angstrom": 10.667, "positions_angstrom": {"Al": [[8.14, 9.71, 3.42], [9.24, 4.5, 1.48], [0.65, 6.77, 5.91], [9.0, 7.25, 7.01], [4.57, 1.62, 9.54], [3.84, 3.86, 1.2], [8.03, 5.22, 9.33], [6.32, 6.9, 5.68], [0.7, 8.96, 8.22], [9.86, 2.74, 3.54], [4.34, 9.58, 0.42], [6.32, 3.77, 0.33], [4.74, 8.75, 3.47], [6.91, 0.3, 9.44], [7.57, 9.75, 6.51], [10.31, 0.22, 9.92], [6.34, 2.38, 7.19], [1.47, 1.15, 7.09], [1.77, 2.48, 9.95], [2.48, 0.18, 4.54], [3.9, 2.95, 6.08], [5.21, 3.36, 3.42], [1.57, 10.4, 1.85]], "N": [[9.12, 3.66, 4.9], [3.47, 5.68, 8.64], [3.6, 7.61, 2.62], [8.59, 6.84, 8.73], [0.01, 2.38, 7.08]], "O": [[2.79, 1.46, 5.83], [10.59, 8.11, 6.89], [9.19, 2.65, 1.86], [3.92, 7.82, 10.52], [5.23, 0.02, 10.11], [6.96, 10.34, 4.82], [4.6, 3.08, 10.51], [3.45, 3.23, 2.86], [9.68, 7.26, 0.53], [7.93, 4.67, 0.35], [9.1, 4.03, 8.61], [0.76, 3.38, 3.2], [6.22, 4.87, 9.35], [7.53, 8.56, 0.05], [4.28, 10.4, 4.23], [5.85, 6.8, 1.23], [9.94, 9.11, 9.41], [9.07, 5.32, 2.97], [2.58, 3.84, 6.72], [7.2, 5.65, 4.86], [1.73, 7.1, 4.65], [9.72, 9.47, 4.09], [9.63, 6.22, 5.59], [1.07, 10.49, 5.69], [6.89, 2.15, 0.7], [5.34, 1.41, 6.08], [9.21, 10.35, 6.54], [7.94, 2.14, 6.72], [7.01, 9.97, 8.08], [0.03, 2.08, 9.77], [1.45, 6.81, 10.19], [5.72, 6.22, 7.17], [0.09, 4.94, 0.78], [0.23, 0.07, 0.88], [0.83, 0.04, 8.4], [5.86, 1.74, 3.49], [1.09, 5.87, 7.29], [8.53, 0.65, 10.32], [5.54, 4.16, 1.9], [4.83, 3.87, 4.97], [2.35, 8.34, 8.41], [9.83, 1.35, 4.74], [2.91, 1.69, 8.88], [2.17, 2.83, 0.93], [1.25, 3.95, 8.96], [5.05, 3.61, 7.48], [8.12, 0.31, 2.28], [7.67, 8.02, 6.2], [1.85, 9.39, 3.35], [3.42, 5.5, 0.9], [1.0, 7.17, 2.1], [5.34, 7.96, 4.82], [7.63, 8.21, 2.75], [1.92, 1.09, 3.05], [6.19, 1.8, 8.8], [5.52, 9.25, 1.77], [2.95, 10.36, 0.88]], "Si": [[10.15, 10.43, 5.28], [8.7, 5.25, 4.55], [10.42, 3.18, 8.54], [9.34, 2.47, 6.03], [2.16, 4.85, 7.83], [0.44, 6.5, 0.75], [1.99, 2.65, 2.57], [2.02, 7.72, 3.21], [6.76, 8.15, 1.43], [5.09, 5.15, 8.14], [2.82, 7.14, 9.37], [4.21, 6.81, 1.28], [8.9, 7.94, 9.96], [8.21, 1.42, 1.16], [5.63, 0.68, 4.65]]}}, "density": {"method": "The volume that VASP's r²SCAN+rVV10 gave after the learned potential's quench.", "known_error": "It was 4% from the measured density (root mean square) in 45 oxide glasses and dense films.", "g_per_cm3": 2.77}, "thermal_conductivity": {"method": "Calculated by the harmonic theory of Allen and Feldman, in r²SCAN+rVV10 without spin, by our plane-wave PAW DFT code. That relaxed the cell's atoms again at its volume, to 0.003 eV/Å, and found its force constants by perturbation theory, at 500 eV and Γ. They were interpolated to 4×4×4 wavevectors, with the long-ranged forces of the Born charges. A mode's diffusivity sums its couplings to the others by the heat flux, and we gave that sum's delta function a Gaussian's standard deviation of 1.5 meV, which is four spacings of the lower half of the modes. The modes have Bose–Einstein statistics, and the structure is frozen at every temperature. Anharmonicity, the long free paths of sound waves, any electrons' heat and a film's interfaces are left out.", "known_error": "It usually reads low, and it failed its check on films. For about 55 bulk oxide glasses at room temperature, it gave a median 0.8 of the measured value, and 0.65 to 1.1 for eight in ten. About a quarter of those were measured as diffusivities, which we multiplied by our own heat capacities. For 19 oxide and nitride films the median was 0.8 too, but that range was 0.5 to 1.6, and it predicted the changes between one laboratory's films no better than assuming none. In–Zn and In–Ga–Zn oxides read 0.45 to 0.75, and no oxide of Hf or Zr could be checked. Other temperatures are nearly unchecked, and the cold values can be much lower still, as Si₃N₄'s was at 100 K.", "at_300_k_w_per_m_k": 1.16, "along_x_y_and_z_at_300_k_w_per_m_k": [1.27, 1.04, 1.17], "by_temperature_w_per_m_k": {"100 K": 0.497, "150 K": 0.744, "200 K": 0.926, "250 K": 1.06, "300 K": 1.16, "400 K": 1.29, "500 K": 1.37, "600 K": 1.42}}, "dielectric_response": {"method": "Perturbation theory in r²SCAN+rVV10 by our DFT code, on a shifted 2×2×2 mesh, with the ions' part from the harmonic modes at Γ. One soft mode can dominate that part in a cell.", "known_error": "These weren't themselves checked against measurements. In 356 oxide cells both constants were a median 2% above those of a method in VASP, whose static constant erred by about 25% against measured oxides. That one was 1.6 to 1.8 times too high for five of nine films with much La or Zr, and only 0.4 to 0.6 of the four highest measured constants, those of Nb₂O₅, SrTa₂O₆, LaLuO₃ and a bismuth borate.", "electronic_dielectric_constant": 2.65, "static_dielectric_constant": 6.49, "mean_born_charges_e": {"Al": 2.74, "N": -2.06, "O": -1.76, "Si": 3.17}}, "run_times": ["r²SCAN+rVV10 relaxation, perturbation theory with a field and Allen–Feldman sums in our DFT code (100 atoms): 406 s on 16 vCPUs (AMD EPYC)."]}